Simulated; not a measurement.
{"material": "amorphous In₉₂Sn₈ oxide", "family": "amorphous oxide semiconductors", "design": {"base": "In", "second": "Sn", "second_percent": 8, "third": null, "third_percent": 0, "fourth": null, "fourth_percent": 0}, "nominal_atomic_percent": {"In": 36.22, "O": 60.63, "Sn": 3.15}, "method": "One cell of this glass, which learned potentials quenched from the melt and DFT then relaxed. One cell's values scatter about the glass's. Springs kept the hot anions from pairing. So fast a quench leaves more disorder than a real glass has, and the composition may really crystallise or unmix. VASP then calculated the cells in r²SCAN+rVV10 at one k-point, without spin. A cell counts as relaxed if no force is over 0.15 eV/Å. A learned potential proposes how the ions follow a strain or a field, and directions in which it slides are pinned. That can leave one cell's modulus a fifth too high. The moduli are Voigt's averages, an upper bound. Neighbours are counted within 1.32 times the cation's usual distance to its three nearest anions, and their means are over the cations. The mean bond length averages each kind of bond's median. The formation energy is from the elements' crystals and molecules, whose runs had their own cutoff and k-meshes, with no correction. The electrons' responses are plain r²SCAN's. ε∞ is from our DFT code, by perturbation theory on a 3×3×3 mesh, with the cells as VASP had relaxed them. The ions' part of κ is VASP's, with Born charges from a finite field at one k-point. The spectrum is VASP's, of independent electrons on a 3×3×3 mesh, with the empty bands raised by HSE06's shift. Tauc's line is fitted where α is 30,000 to 200,000 per cm, and no gap is given where it ends well below the cells' lowest transitions. The index is at 633 nm, from our DFT code's ε∞, with that spectrum's dispersion.", "check_against_measurements": {"summary": "Against measurements on dense films and bulk glasses of oxides and oxynitrides, this method's mean error, and its root-mean-square error in a change, were: density 1% low and 5% (45 cases); Young's modulus 18% low and 21% (29 cases); index 1% high and 3% (34 cases); dielectric constant κ 3% low and 37% (76 cases); Tauc gap 13% low and 23% (31 cases, and 1 with no value). Over amorphous materials of all sorts, they were 1% high and 2% for 50 bond lengths, and 1% high and 13% for 53 coordination numbers. No formation energy or thermal conductivity was compared. Those cases had ε∞ from VASP's finite field at one k-point, so the index and κ with our DFT code's ε∞ haven't been compared with measurements.", "properties": {"density": {"bar": "met", "least_change_taken_as_resolved": "12%"}, "Young's modulus": {"bar": "missed, with an error in a change of 21% (23% among films), against a bar of 11% and 64% for predicting no change", "least_change_taken_as_resolved": "26%"}, "refractive index": {"bar": "missed, with an error in a change of 4.1% among films, against a bar of 3.5% and 19% for predicting no change", "least_change_taken_as_resolved": "7%"}, "dielectric constant κ": {"bar": "missed, with an error in a change of 37% (45% among films), against a bar of 15% and 90% for predicting no change", "least_change_taken_as_resolved": "57%"}, "mean bond length": {"bar": "missed, with an error in a change of 2.7% among films, against a bar of 2% and 22% for predicting no change", "least_change_taken_as_resolved": "4%"}, "mean coordination number": {"bar": "missed, with an error in a change of 13% (15% among films), against a bar of 10% and 69% for predicting no change", "least_change_taken_as_resolved": "17%"}}}, "atoms_in_the_cell": {"In": 36, "O": 60, "Sn": 3}, "density_g_per_cm3": 6.94, "youngs_modulus_gpa": 119.446, "mean_coordination": 5.59, "mean_bond_length_angstrom": 2.156, "formation_energy_ev_per_atom": -1.784, "static_dielectric_constant": 15.407, "refractive_index": 2.227, "bulk_modulus_gpa": 117.356, "shear_modulus_gpa": 44.892, "electronic_dielectric_constant": 4.585, "hse06_gap_between_levels_at_gamma_ev": 2.014, "failures": [], "structure_from_the_learned_potential": {"cubic_cell_side_angstrom": 10.955, "positions_angstrom": {"In": [[9.982, 4.205, 3.576], [6.273, 7.975, 0.323], [2.611, 0.677, 9.694], [3.464, 7.787, 9.487], [0.629, 5.97, 0.568], [4.409, 5.363, 6.61], [10.685, 2.08, 0.171], [9.631, 5.332, 7.666], [0.01, 2.404, 7.188], [4.954, 2.944, 3.892], [9.08, 10.934, 8.184], [4.502, 0.126, 1.695], [3.711, 7.881, 2.386], [9.791, 1.034, 4.321], [2.674, 3.143, 1.278], [2.028, 5.394, 3.643], [9.784, 7.439, 2.86], [1.131, 10.194, 7.017], [5.287, 3.853, 9.469], [6.845, 7.752, 8.076], [9.232, 8.317, 6.036], [6.711, 0.102, 6.009], [7.505, 2.266, 1.468], [5.994, 0.233, 9.274], [8.138, 2.761, 9.141], [1.818, 2.077, 4.143], [8.447, 5.509, 10.86], [9.041, 9.375, 0.047], [7.198, 3.511, 6.014], [0.168, 7.739, 9.139], [4.1, 9.057, 5.947], [1.021, 9.843, 0.856], [6.801, 6.38, 4.7], [2.157, 4.512, 9.104], [1.366, 7.117, 5.935], [3.877, 1.862, 7.097]], "O": [[8.896, 3.462, 7.228], [6.875, 6.071, 1.047], [7.256, 4.725, 9.261], [10.619, 9.576, 8.423], [1.77, 6.561, 9.766], [8.305, 10.58, 4.508], [1.846, 1.054, 7.76], [5.662, 9.785, 4.67], [7.945, 7.687, 9.978], [3.387, 2.701, 9.039], [10.064, 1.752, 9.071], [1.123, 3.63, 2.816], [6.577, 0.527, 2.166], [0.648, 4.28, 7.718], [10.663, 7.071, 7.178], [8.283, 4.787, 4.638], [8.053, 6.587, 6.822], [2.582, 10.592, 5.411], [5.395, 8.647, 9.318], [6.463, 2.16, 10.295], [6.408, 1.901, 4.995], [1.699, 1.347, 0.479], [5.453, 9.168, 1.913], [7.824, 9.442, 7.104], [7.854, 10.589, 9.898], [2.78, 8.074, 4.387], [8.186, 7.894, 4.225], [4.201, 4.209, 0.25], [1.154, 3.97, 10.933], [3.59, 1.721, 2.679], [9.809, 5.664, 1.737], [5.417, 3.417, 7.378], [9.208, 2.351, 2.784], [10.263, 0.036, 0.57], [2.742, 9.813, 2.176], [0.06, 6.147, 4.264], [6.213, 3.615, 2.332], [4.883, 10.954, 7.346], [8.134, 8.689, 1.774], [0.243, 8.957, 5.441], [10.907, 2.779, 5.071], [2.533, 8.401, 7.355], [5.28, 6.675, 3.185], [0.687, 0.503, 3.498], [4.414, 0.238, 10.598], [8.925, 3.258, 0.182], [10.275, 0.524, 6.437], [5.389, 7.333, 6.41], [5.642, 4.69, 5.106], [3.988, 5.598, 8.627], [2.58, 5.502, 5.659], [10.745, 8.11, 0.209], [7.377, 1.203, 7.737], [3.688, 4.408, 2.835], [3.349, 2.704, 5.327], [0.167, 8.962, 2.659], [2.14, 9.521, 10.018], [10.109, 5.828, 9.68], [1.995, 6.634, 1.986], [4.354, 7.062, 0.496]], "Sn": [[5.177, 5.258, 1.691], [7.058, 9.717, 3.159], [1.527, 9.674, 3.922]]}}, "structure_relaxed_by_dft": {"cubic_cell_side_angstrom": 10.925, "positions_angstrom": {"In": [[9.951, 4.191, 3.55], [6.263, 7.958, 0.318], [2.601, 0.664, 9.669], [3.462, 7.76, 9.468], [0.632, 5.935, 0.565], [4.386, 5.336, 6.584], [10.647, 2.077, 0.191], [9.608, 5.33, 7.635], [0.015, 2.403, 7.165], [4.944, 2.937, 3.881], [9.054, 10.915, 8.161], [4.497, 0.122, 1.704], [3.697, 7.857, 2.383], [9.757, 1.031, 4.3], [2.667, 3.122, 1.27], [2.01, 5.376, 3.638], [9.763, 7.42, 2.827], [1.124, 10.172, 7.01], [5.272, 3.848, 9.441], [6.821, 7.709, 8.05], [9.195, 8.309, 5.99], [6.695, 0.093, 5.987], [7.483, 2.253, 1.45], [5.968, 0.222, 9.249], [8.117, 2.76, 9.113], [1.816, 2.077, 4.138], [8.43, 5.491, 10.821], [9.026, 9.347, 0.02], [7.181, 3.489, 6.011], [0.189, 7.731, 9.124], [4.092, 9.031, 5.946], [1.014, 9.838, 0.873], [6.79, 6.349, 4.687], [2.154, 4.497, 9.077], [1.349, 7.1, 5.926], [3.866, 1.853, 7.075]], "O": [[8.889, 3.452, 7.206], [6.847, 6.046, 1.018], [7.233, 4.734, 9.209], [10.602, 9.584, 8.457], [1.775, 6.534, 9.742], [8.292, 10.529, 4.496], [1.835, 1.066, 7.736], [5.641, 9.745, 4.651], [7.936, 7.661, 9.932], [3.377, 2.686, 9.025], [10.05, 1.751, 9.053], [1.108, 3.618, 2.792], [6.57, 0.517, 2.169], [0.656, 4.284, 7.678], [10.618, 7.084, 7.169], [8.256, 4.748, 4.609], [8.024, 6.562, 6.772], [2.588, 10.582, 5.405], [5.385, 8.638, 9.293], [6.439, 2.158, 10.27], [6.396, 1.885, 4.975], [1.691, 1.314, 0.494], [5.437, 9.134, 1.904], [7.797, 9.411, 7.093], [7.828, 10.572, 9.871], [2.776, 8.05, 4.389], [8.155, 7.87, 4.189], [4.177, 4.2, 0.244], [1.143, 3.935, 10.895], [3.58, 1.713, 2.681], [9.776, 5.634, 1.731], [5.405, 3.397, 7.36], [9.198, 2.331, 2.742], [10.209, 0.045, 0.595], [2.742, 9.79, 2.184], [0.046, 6.143, 4.262], [6.19, 3.597, 2.309], [4.863, 10.908, 7.328], [8.112, 8.658, 1.745], [0.243, 8.948, 5.433], [10.874, 2.775, 5.053], [2.513, 8.38, 7.351], [5.277, 6.658, 3.174], [0.688, 0.506, 3.487], [4.401, 0.241, 10.58], [8.896, 3.267, 0.173], [10.236, 0.517, 6.417], [5.366, 7.31, 6.399], [5.625, 4.667, 5.089], [3.991, 5.589, 8.605], [2.556, 5.484, 5.651], [10.718, 8.08, 0.231], [7.351, 1.212, 7.704], [3.673, 4.4, 2.832], [3.34, 2.726, 5.321], [0.164, 8.952, 2.666], [2.137, 9.484, 10.005], [10.095, 5.809, 9.648], [1.981, 6.618, 1.986], [4.336, 7.041, 0.49]], "Sn": [[5.158, 5.245, 1.684], [7.043, 9.666, 3.146], [1.532, 9.655, 3.922]]}}, "run_times": ["melt and quench on the learned potential PET-MAD-S 1.6 (102 atoms): 3,365 s on 16 vCPUs (AMD EPYC).", "r²SCAN response to a field in our DFT code, 4 runs (99 atoms): 30 to 38 s each on one H100."]}